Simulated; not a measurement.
{"formula": "NaGaNb(PO4)3", "space_group": "R3c", "property": "Bader charges", "method": {"name": "r²SCAN, with Bader's analysis of the density", "program": "our DFT code", "known_error": "In our tests on over 100 crystals, our DFT code's and VASP's mean charges of an element differed by 0.01 e in the median, and by about 0.3 e at most, in perchlorates, where our DFT code's match a calculation with all the electrons."}, "notes": ["Sites are numbered by element in the order of the structure's list, and are given only where an element's atoms differ by 0.05 e or more.", "A Bader charge is not an oxidation state: in a salt it's usually smaller, and in an alloy it also counts how the atoms share the space.", "Our own script averages the atoms' charges, and gives any maximum of the density on a bond between two like atoms of a non-metal or metalloid to those atoms.", "The remaining notes are on the crystal's structure and ground state.", "In a wide-gap oxide of Ti, V, Nb, Ta, Mo or W, the gap in r²SCAN is typically 0 to 15% below the measured edge of absorption, by our tests."], "values": {"mean_charges_e": {"Na": 0.91, "Ga": 2.19, "Nb": 3.01, "P": 3.91, "O": -1.49}, "charges_of_unlike_sites_e": {"O1": -1.45, "O2": -1.53, "O3": -1.43, "O4": -1.53}, "mean_basin_volumes_Å3": {"Na": 9.5, "Ga": 6.6, "Nb": 8.8, "P": 2.8, "O": 16.3}}, "structure": {"cell": {"a": 8.578, "c": 21.887}, "sites": [["Na", "6a", 0, 0, 0.0019], ["Ga", "6a", 0, 0, 0.1423], ["Nb", "6a", 0, 0, 0.3543], ["P", "18b", 0.0103, 0.293, 0.2451], ["O", "18b", 0.0255, 0.1946, 0.9095], ["O", "18b", 0.0243, 0.2017, 0.1886], ["O", "18b", 0.1551, 0.4726, 0.9701], ["O", "18b", 0.1715, 0.4789, 0.251]], "relaxed_in": "r²SCAN", "starting_structure": "a calculated one from the Materials Project"}, "ground_state": {"method": "r²SCAN", "program": "our DFT code", "energy_above_hull_meV_per_atom": 3, "magnetic_order": "none"}, "run_times": {"this_property": ["Our DFT code, r²SCAN single point with Bader charges (36 atoms, 108 k-points): 13 s on 16 vCPUs (AMD EPYC)."]}}